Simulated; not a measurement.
{"formula": "LaMgGeSi", "space_group": "I4_1/amd", "property": "relaxed structure and formation energy", "method": {"name": "r²SCAN", "program": "dft", "known_error": "On alloys and other crystals with few anions or none in our tests, it missed measured formation enthalpies by 0.05 eV per atom and volumes by 1.5% on average. Its competing phases and elements may have used any of our builds. Put on one zero, their energies agreed within 0.13 meV per atom in nine of ten, but about one magnetic run in fifty ended in another state."}, "notes": ["A learned potential took the relaxation's first steps, and DFT finished it. No distortion of lower symmetry was looked for, except any that an order of spins or orbitals brings, so the crystal may be unstable against one.", "The hull is built from a list of measured and predicted phases of these elements, in the same method. Most of those were relaxed by a learned potential and then loosely by DFT, which in a few left the potential's cell as it was.", "The states at the Fermi level are averaged over about 0.1 eV.", "Our list of phases has no other structure of this formula, so none was compared."], "values": {"formation_energy_eV_per_atom": -0.691, "energy_above_hull_meV_per_atom": 0, "cohesive_energy_eV_per_atom": 4.24, "band_gap_eV": 0.0, "states_at_fermi_level_per_eV_per_atom": 0.21, "unenhanced_sommerfeld_coefficient_mJ_per_K2_per_mol_of_atoms": 0.49, "density_g_per_cm3": 4.96, "volume_Å3_per_atom": 22.07, "magnetic_order": "none", "dimensions_of_bonding": 3, "is_polar": false, "nearest_neighbours_Å": {"Ge–Si": 2.38, "Mg–Ge": 2.81, "La–Si": 3.16}, "neighbours": {"La": "6 Si (2 at 3.16 and 4 at 3.33 Å), 4 Ge at 3.27 Å and 4 Mg at 3.61 Å", "Mg": "4 Ge at 2.81 Å, 4 Mg at 3.08 Å and 4 La at 3.61 Å", "Ge": "1 Si at 2.38 Å, 4 Mg at 2.81 Å and 4 La at 3.27 Å", "Si": "1 Ge at 2.38 Å, 2 Si at 2.40 Å and 6 La (2 at 3.16 and 4 at 3.33 Å)"}, "shortest_distances_of_other_pairs_Å": {"Ge–Ge": 3.55}, "lowest_mixture_of_other_formulas": [{"formula": "La4Mg5Ge6", "space_group": "Cmc2_1", "share_of_atoms": 0.395, "formation_energy_eV_per_atom": -0.749}, {"formula": "LaSi2", "space_group": "I4_1/amd", "share_of_atoms": 0.375, "formation_energy_eV_per_atom": -0.705, "structure_is_from": "the Materials Project"}, {"formula": "Mg2Ge", "space_group": "Fm-3m", "share_of_atoms": 0.178, "formation_energy_eV_per_atom": -0.351, "structure_is_from": "the Materials Project"}, {"formula": "La3Ge5", "space_group": "Fdd2", "share_of_atoms": 0.053, "formation_energy_eV_per_atom": -0.855, "structure_is_from": "the Materials Project"}], "energy_above_that_mixture_meV_per_atom": -24}, "structure": {"origin_choice": 2, "cell": {"a": 4.351, "c": 37.304}, "sites": [["La", "8e", 0, 0.25, 0.2978], ["Mg", "8e", 0, 0.25, 0.125], ["Ge", "8e", 0, 0.25, 0.8274], ["Si", "8e", 0, 0.25, 0.7635]], "relaxed_in": "r²SCAN", "before_relaxation": {"source": "a calculated one, made by putting other elements into a structure from the Materials Project or the Crystallography Open Database and relaxing it with the learned potential PET-OMat", "space_group": "I4_1/amd", "origin_choice": 2, "cell": {"a": 4.356, "c": 37.375}, "sites": [["La", "8e", 0, 0.25, 0.2974], ["Mg", "8e", 0, 0.25, 0.1251], ["Ge", "8e", 0, 0.25, 0.8279], ["Si", "8e", 0, 0.25, 0.7637]]}}, "notes_on_the_results": {"notes": ["The formation energy is relative to double hcp La, hcp Mg, diamond Ge and diamond Si.", "No moments survive from a start with parallel spins.", "Its electrons could fill whole bands, but these overlap the next by at least 0.90 eV."]}, "run_times": {"relaxation_and_ground_state": ["The learned potential PET-MAD, first guess at the structure, which DFT may not use (16 atoms): 9 s on 4 vCPUs (AMD EPYC).", "r²SCAN single point, 4 runs (16 atoms): from 16 s (121 k-points, light settings) to 31 s (256 k-points) on 4 vCPUs (AMD EPYC), summing to 99 s.", "r²SCAN relaxation (16 atoms, 121 k-points, 6 steps): 14 s on 16 vCPUs (AMD EPYC).", "r²SCAN single point with band energies (16 atoms, 243 k-points, bands at 91 k-points): 19 s on 16 vCPUs (AMD EPYC).", "Together these used 16 vCPU-minutes."]}}